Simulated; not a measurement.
{"material": "Li on CdS(0001)", "family": "semiconductors under one contact", "design": {"semiconductor": "CdS", "face": "(0001)", "contact": "Li"}, "name": "Li on CdS(0001)", "semiconductor": "CdS", "semiconductor_face": "(0001)", "contact": "Li", "contact_structure": "bcc", "contact_space_group": "Im-3m", "spin": "none, so any magnetic order is left out", "terminating_element": null, "segregated_element": null, "method": "Periodic cells of alternating semiconductor and contact, each with two interfaces and its own orientation of the contact, which takes the strain. The learned potential PET-MAD chose each cell's endings and arrangement. Our DFT code then relaxed all but the semiconductor's middle in r²SCAN (PAW, 480 eV). A barrier joins r²SCAN's Fermi level to the bulk's HSE06 band edges through the electrostatic potential in that middle, with spin–orbit coupling in the valence edge. It is the named face's, and the interface energy is the mean of that face's and the opposite one's. The interface energy is against the bulk semiconductor and the strained contact, whose strain energy is the learned potential's, at the chemical potentials given, which are in the middle of any range that is left free, and against the pure element for any added atoms. That with no reservoir has each cell at the potentials that favour it least, of those that the two crystals allow. A relaxation has settled once its forces are under 0.12 eV/Å and the next step promises under 0.03 eV, or once they are under 0.35 eV/Å and two steps have gained under 0.03 eV.", "check_against_measurements": {"summary": "The calculated electron barriers were compared with 84 published values, for cleanly laid metals and a few silicides on 16 semiconductors, and their difference between two semiconductors under one contact was 0.42 eV off (root mean square), or 0.38 eV without two partly finished cases. Diamond, SiC, GaN and ZnO were then set aside, as their barriers had been 0.6 to 1.2 eV off in separate checks of changing the contact, and on the other eleven it was 0.30 eV off, against 0.58 eV for predicting none, with barriers that were 0.16 eV too low on average, and nearly 0.4 eV on ZnS, ZnTe and CdTe. The difference between two contacts on one III–V crystal was worse than predicting none, and so was that between two nitrides or other such compounds on Si or Ge. On Ge, counting a later comparison, six of the seven contacts that were calculated under 0.35 eV measure 0.49 to 0.60. The ordered alloys, InAs, GaSb, AlSb, AlP, BP, BAs, BeTe, CdSe, the polar faces of CdS, compound contacts on any of these but Si and Ge, hole barriers, interface energies and the effect of changing the face are unchecked.", "properties": {"electron barrier": {"bar": "missed, with an error in a change of 0.42 eV, against a bar of 0.40 and 1.50 for predicting no change, once two partly finished cases are counted", "least_change_taken_as_resolved": "0.45 eV"}}, "failed": {"a barrier's change between two contacts on one III–V crystal": "an error in a change of 0.22 eV, against a bar of 0.40 and 0.17 for predicting no change", "a barrier's change between two nitrides or other such compounds on Si or Ge": "an error in a change of 0.36 eV, against a bar of 0.40 and 0.26 for predicting no change"}}, "notes": ["on this polar face the barrier is rough, as the potential's slope in the semiconductor's middle is followed in a straight line to the face", "every interface is clean and at 0 K; the search lets the outer 3 to 4 Å of each crystal mix, which for a reactive metal can take up most or all of the contact, as that may be only 11 Å thick", "the search is short and can miss the lowest arrangement, and the barriers have no image lowering or band bending", "the k-mesh is shifted to leave out the zone's centre, so states at a band's very edge aren't sampled; a negative barrier means that the Fermi level lies in the band, and its size is rough", "VASP supplied the band edges' small steps from the k-mesh to the true extrema, and the spin–orbit shift", "the search could add or remove outer atoms, so the element that meets the contact needn't be the one that usually ends this face"], "caution": "Some of these results are doubtful; see the notes after them.", "electron_barrier_eV": -0.29, "hole_barrier_eV": 2.45, "hse06_band_gap_eV": 2.16, "interface_energy_J_per_m2": -4.39, "interface_energy_with_no_reservoir_J_per_m2": -3.64, "values_are": "means over the cells", "cells_without_a_result": 0, "barrier_standard_error_eV": 0.1, "barrier_standard_error_is": "from the 0.14 eV by which such a contact's cells usually scatter", "chemical_potentials_against_the_elements_eV": {"Cd": -0.81, "S": -0.81, "Li": 0.0}, "cells": [{"contact_face": "(110)", "contact_strains_percent": [6.0, 3.9], "area_angstrom2": 75.3, "formula": "Cd35Li47S44", "electron_barrier_eV": -0.31, "hole_barrier_eV": 2.48, "interface_energy_J_per_m2": -4.63, "rough_electron_barrier_at_the_opposite_face_eV": -0.77, "depth_of_the_deepest_atom_whose_bonding_differs_from_the_bulks_angstrom": 4.3, "k_mesh": [4, 4, 1], "largest_force_eV_per_angstrom": 0.043, "relaxation_settled": true, "thickest_mixed_layer_angstrom": 6.7, "contact_atoms": 47, "contact_atoms_over_3.6_angstrom_from_the_semiconductors": 0, "structure_from_the_learned_potential": {"lattice_angstrom": [[0.0, 7.223, 0.0], [-10.426, -3.612, 0.0], [-4.894, -5.42, 35.129]], "species": ["S", "S", "S", "S", "Cd", "Li", "Li", "Li", "Li", "Li", "Li", "Li", "Cd", "Cd", "Cd", "Li", "S", "Li", "S", "S", "Li", "Li", "Li", "Cd", "Li", "Li", "Li", "Li", "S", "S", "S", "S", "S", "Cd", "Cd", "Cd", "Cd", "Cd", "S", "S", "S", "S", "S", "Cd", "Cd", "Cd", "Cd", "Cd", "S", "S", "S", "S", "S", "Cd", "Cd", "Cd", "Cd", "Cd", "S", "S", "S", "S", "S", "Cd", "Cd", "Cd", "Cd", "Cd", "S", "S", "S", "S", "S", "Cd", "Cd", "Cd", "Cd", "Cd", "Cd", "S", "S", "S", "S", "Cd", "Cd", "Cd", "Cd", "S", "Li", "Li", "Li", "Li", "Li", "Li", "S", "S", "S", "S", "S", "Li", "Li", "Li", "Li", "Li", "Li", "Li", "Li", "Li", "S", "S", "Li", "Li", "Li", "Li", "Li", "Li", "Li", "Li", "Li", "Li", "Li", "Li", "Li", "Li", "Li", "Li"], "cartesian_positions_angstrom": [[-7.127, -0.194, -16.182], [-7.255, 3.36, -15.409], [0.004, 1.219, -16.756], [-3.96, 1.873, -15.674], [-1.916, 5.105, -16.502], [-1.826, 0.651, -15.364], [-5.332, 0.381, -14.42], [-7.056, -1.776, -14.379], [1.095, 7.533, -14.272], [-7.995, 1.308, -14.307], [-2.782, 2.965, -13.902], [-5.541, 2.875, -13.813], [-3.508, -1.555, -14.144], [-0.445, 5.107, -13.925], [-0.308, 2.493, -12.957], [-5.584, -1.299, -12.087], [-8.068, -2.344, -12.199], [-9.802, 3.226, -11.493], [-6.411, 1.018, -12.346], [-4.22, 3.824, -12.057], [-4.015, 1.354, -11.542], [-8.452, -0.017, -11.582], [-6.465, 3.296, -11.399], [-1.776, 7.298, -12.693], [-1.918, 4.31, -11.411], [-8.313, -2.337, -9.837], [-6.336, 1.06, -9.883], [-4.198, 4.658, -9.829], [-8.329, -0.029, -8.999], [-6.289, 3.51, -8.938], [-4.239, -0.047, -9.134], [-2.128, 3.704, -8.961], [-10.361, -3.542, -9.065], [-0.108, 2.446, -8.011], [-1.993, 6.103, -8.024], [-8.495, 2.361, -7.954], [-4.058, 2.297, -7.971], [-6.248, -1.218, -7.942], [-10.426, -1.204, -5.5], [-6.256, -1.204, -5.5], [-8.341, 2.408, -5.5], [-2.085, 6.019, -5.5], [-4.17, 2.408, -5.5], [-8.341, 0.0, -4.666], [-4.17, 0.0, -4.666], [-6.256, 3.612, -4.666], [0.0, 0.0, -4.666], [-2.085, 3.612, -4.666], [-8.341, 0.0, -2.112], [-4.17, 0.0, -2.112], [-6.256, 3.612, -2.112], [0.0, 0.0, -2.112], [-2.085, 3.612, -2.112], [-10.426, -1.204, -1.277], [-6.256, -1.204, -1.277], [-8.341, 2.408, -1.277], [-2.085, 6.019, -1.277], [-4.17, 2.408, -1.277], [-10.426, -1.204, 1.277], [-6.256, -1.204, 1.277], [-8.341, 2.408, 1.277], [-2.085, 6.019, 1.277], [-4.17, 2.408, 1.277], [-8.341, 0.0, 2.112], [-4.17, 0.0, 2.112], [-6.256, 3.612, 2.112], [0.0, 0.0, 2.112], [-2.085, 3.612, 2.112], [-8.341, 0.0, 4.666], [-4.17, 0.0, 4.666], [-6.256, 3.612, 4.666], [0.0, 0.0, 4.666], [-2.085, 3.612, 4.666], [-10.426, -1.204, 5.5], [-6.256, -1.204, 5.5], [-8.341, 2.408, 5.5], [-2.085, 6.019, 5.5], [-4.17, 2.408, 5.5], [-6.16, 4.275, 8.132], [-10.354, -1.27, 8.035], [-2.183, 6.05, 8.121], [-8.13, 2.401, 8.089], [-4.308, 2.319, 8.17], [-10.363, -3.783, 8.712], [-2.128, 3.549, 8.568], [-7.865, -0.303, 8.259], [-4.841, -0.271, 8.01], [-5.12, -1.582, 10.297], [0.173, 2.299, 10.363], [-7.974, 2.177, 10.496], [-2.746, 5.91, 10.674], [-3.941, 1.662, 10.822], [-4.342, 4.054, 11.762], [-7.215, -2.416, 11.239], [-9.895, -3.562, 11.402], [-8.416, -0.099, 11.004], [-2.003, 3.506, 11.291], [-3.019, 0.09, 12.795], [-6.094, 2.53, 12.036], [-6.125, -0.005, 11.69], [-10.338, 1.137, 11.736], [-1.34, 1.409, 12.142], [-11.148, -4.257, 13.536], [-5.007, 1.277, 13.795], [-4.188, -1.406, 14.077], [-8.892, -1.223, 13.13], [-1.946, 3.798, 13.829], [-7.839, 1.211, 13.174], [-10.028, 0.778, 14.274], [-6.544, -0.867, 13.993], [-6.528, -3.322, 14.171], [-5.509, -0.998, 16.228], [-8.07, -0.125, 15.802], [-9.277, 2.743, 15.593], [-2.616, 0.836, 15.173], [-4.191, 3.395, 16.118], [-10.679, -1.128, 15.732], [-2.125, 5.477, 16.612], [-9.709, -1.338, 18.932], [-6.221, 1.81, 16.83], [-9.288, 1.444, 18.445], [-11.103, -3.516, 18.212], [-3.899, 0.777, 18.434], [-7.352, 4.276, 17.676], [-12.814, -0.506, 18.169], [-4.368, -2.045, 19.118]]}, "structure_relaxed_in_r2scan": {"lattice_angstrom": [[0.0, 7.223, 0.0], [-10.426, -3.612, 0.0], [-4.846, -5.352, 34.934]], "species": ["S", "S", "S", "S", "Cd", "Li", "Li", "Li", "Li", "Li", "Li", "Li", "Cd", "Cd", "Cd", "Li", "S", "Li", "S", "S", "Li", "Li", "Li", "Cd", "Li", "Li", "Li", "Li", "S", "S", "S", "S", "S", "Cd", "Cd", "Cd", "Cd", "Cd", "S", "S", "S", "S", "S", "Cd", "Cd", "Cd", "Cd", "Cd", "S", "S", "S", "S", "S", "Cd", "Cd", "Cd", "Cd", "Cd", "S", "S", "S", "S", "S", "Cd", "Cd", "Cd", "Cd", "Cd", "S", "S", "S", "S", "S", "Cd", "Cd", "Cd", "Cd", "Cd", "Cd", "S", "S", "S", "S", "Cd", "Cd", "Cd", "Cd", "S", "Li", "Li", "Li", "Li", "Li", "Li", "S", "S", "S", "S", "S", "Li", "Li", "Li", "Li", "Li", "Li", "Li", "Li", "Li", "S", "S", "Li", "Li", "Li", "Li", "Li", "Li", "Li", "Li", "Li", "Li", "Li", "Li", "Li", "Li", "Li", "Li"], "cartesian_positions_angstrom": [[-7.152, -0.181, -16.475], [-7.124, 3.378, -15.529], [0.099, 1.174, -16.521], [-3.802, 1.607, -16.161], [-1.836, 4.932, -16.26], [-1.77, 0.451, -15.284], [-4.926, 0.68, -14.203], [-6.778, -1.645, -14.636], [1.249, 7.598, -14.319], [-7.843, 1.312, -14.439], [-2.97, 2.829, -14.028], [-6.1, 3.315, -13.454], [-3.593, -1.668, -14.065], [-0.3, 5.149, -13.861], [-0.423, 2.454, -13.208], [-5.592, -1.221, -12.107], [-7.836, -2.378, -12.277], [-9.749, 3.332, -11.665], [-6.45, 1.115, -12.344], [-4.212, 3.782, -12.013], [-4.051, 1.402, -11.502], [-8.505, -0.024, -11.811], [-6.386, 3.308, -11.184], [-1.882, 7.274, -12.653], [-1.922, 4.298, -11.469], [-8.281, -2.298, -9.93], [-6.384, 1.01, -9.931], [-4.184, 4.66, -9.833], [-8.353, -0.032, -9.06], [-6.288, 3.493, -8.858], [-4.266, -0.076, -9.219], [-2.105, 3.741, -8.979], [-10.332, -3.509, -9.18], [-0.104, 2.438, -8.05], [-1.979, 6.156, -8.076], [-8.537, 2.36, -7.989], [-4.016, 2.274, -8.007], [-6.269, -1.197, -7.965], [-10.426, -1.204, -5.5], [-6.256, -1.204, -5.5], [-8.341, 2.408, -5.5], [-2.085, 6.019, -5.5], [-4.17, 2.408, -5.5], [-8.341, 0.0, -4.666], [-4.17, 0.0, -4.666], [-6.256, 3.612, -4.666], [0.0, 0.0, -4.666], [-2.085, 3.612, -4.666], [-8.341, 0.0, -2.112], [-4.17, 0.0, -2.112], [-6.256, 3.612, -2.112], [0.0, 0.0, -2.112], [-2.085, 3.612, -2.112], [-10.426, -1.204, -1.277], [-6.256, -1.204, -1.277], [-8.341, 2.408, -1.277], [-2.085, 6.019, -1.277], [-4.17, 2.408, -1.277], [-10.426, -1.204, 1.277], [-6.256, -1.204, 1.277], [-8.341, 2.408, 1.277], [-2.085, 6.019, 1.277], [-4.17, 2.408, 1.277], [-8.341, 0.0, 2.112], [-4.17, 0.0, 2.112], [-6.256, 3.612, 2.112], [0.0, 0.0, 2.112], [-2.085, 3.612, 2.112], [-8.341, 0.0, 4.666], [-4.17, 0.0, 4.666], [-6.256, 3.612, 4.666], [0.0, 0.0, 4.666], [-2.085, 3.612, 4.666], [-10.426, -1.204, 5.5], [-6.256, -1.204, 5.5], [-8.341, 2.408, 5.5], [-2.085, 6.019, 5.5], [-4.17, 2.408, 5.5], [-6.869, 3.88, 8.542], [-10.627, -1.507, 8.017], [-2.416, 5.88, 8.03], [-8.517, 1.829, 8.012], [-4.602, 2.458, 8.154], [-10.556, -4.012, 8.581], [-2.285, 3.406, 8.565], [-8.073, -0.804, 8.506], [-5.093, -0.523, 7.948], [-4.843, -0.787, 10.664], [-0.158, 2.115, 10.492], [-8.422, 2.231, 10.601], [-2.412, 5.9, 10.568], [-4.67, 1.525, 10.343], [-4.571, 4.056, 10.642], [-7.126, -2.09, 11.106], [-10.703, -3.842, 11.239], [-8.726, -0.189, 11.106], [-2.278, 3.375, 11.315], [-2.789, -0.528, 14.036], [-6.287, 2.828, 11.984], [-6.607, 0.411, 11.808], [-10.585, 1.041, 11.951], [-2.067, 1.126, 12.309], [-10.759, -3.963, 13.778], [-5.021, 1.592, 13.839], [-4.62, -1.323, 12.9], [-8.917, -0.83, 13.4], [-2.212, 4.219, 13.715], [-7.772, 1.629, 14.021], [-10.111, 1.093, 14.486], [-6.558, -0.561, 13.985], [-6.635, -3.006, 14.176], [-4.76, -0.732, 15.612], [-7.76, -0.645, 16.047], [-8.883, 3.348, 16.203], [-2.516, 1.232, 15.446], [-4.353, 3.426, 16.111], [-10.706, -0.798, 15.678], [-1.675, 5.464, 16.011], [-9.513, -1.522, 18.754], [-6.095, 1.646, 16.86], [-9.449, 1.244, 18.387], [-11.007, -3.505, 18.034], [-3.862, 0.839, 18.42], [-6.646, 4.273, 17.678], [-12.809, -0.442, 17.882], [-4.086, -1.951, 18.835]]}}, {"contact_face": "(110)", "contact_strains_percent": [1.3, -5.0], "area_angstrom2": 90.4, "formula": "Cd42Li63S52", "electron_barrier_eV": -0.27, "hole_barrier_eV": 2.43, "interface_energy_J_per_m2": -4.15, "rough_electron_barrier_at_the_opposite_face_eV": -0.67, "depth_of_the_deepest_atom_whose_bonding_differs_from_the_bulks_angstrom": 4.5, "k_mesh": [4, 4, 1], "largest_force_eV_per_angstrom": 0.057, "relaxation_settled": true, "thickest_mixed_layer_angstrom": 7.5, "contact_atoms": 63, "contact_atoms_over_3.6_angstrom_from_the_semiconductors": 6, "structure_from_the_learned_potential": {"lattice_angstrom": [[-8.341, 0.0, 0.0], [2.085, -10.835, 0.0], [1.464, -5.273, 37.763]], "species": ["S", "S", "S", "Li", "Li", "Cd", "Li", "Li", "Li", "Li", "Li", "Li", "S", "S", "Li", "S", "Li", "Li", "Li", "Cd", "Li", "Cd", "Cd", "Cd", "Li", "Li", "S", "S", "Cd", "Li", "Li", "Li", "Li", "Li", "Li", "S", "S", "S", "S", "S", "S", "Cd", "Cd", "Cd", "Cd", "Cd", "Cd", "S", "S", "S", "S", "S", "S", "Cd", "Cd", "Cd", "Cd", "Cd", "Cd", "S", "S", "S", "S", "S", "S", "Cd", "Cd", "Cd", "Cd", "Cd", "Cd", "S", "S", "S", "S", "S", "S", "Cd", "Cd", "Cd", "Cd", "Cd", "Cd", "S", "S", "S", "S", "S", "S", "Cd", "Cd", "Cd", "Cd", "Cd", "Cd", "Cd", "Cd", "Cd", "Cd", "Cd", "S", "S", "S", "S", "S", "Cd", "S", "Li", "Li", "Li", "Li", "Li", "S", "Li", "S", "S", "S", "Li", "Li", "S", "Li", "Li", "Li", "Li", "S", "Li", "Li", "Li", "Li", "Li", "Li", "S", "Li", "Li", "S", "Li", "Li", "Li", "Li", "Li", "Li", "Li", "Li", "Li", "Li", "Li", "Li", "Li", "Li", "Li", "Li", "Li", "Li", "Li", "Li", "Li", "Li"], "cartesian_positions_angstrom": [[-6.176, -4.547, -17.047], [-4.154, -8.942, -17.361], [-0.048, -8.823, -17.545], [-6.337, -0.004, -15.933], [-2.202, -7.921, -16.331], [-2.011, -4.857, -16.131], [-2.228, 0.821, -15.318], [-6.23, -9.015, -16.171], [0.408, -3.152, -15.813], [-4.792, -6.214, -15.589], [0.631, -6.157, -15.594], [-4.656, -3.216, -15.719], [-0.284, -0.66, -15.582], [-4.147, -0.743, -15.323], [-2.175, -9.666, -13.522], [-6.304, -7.644, -14.317], [0.237, -7.873, -12.78], [-2.111, -1.495, -13.748], [-5.729, -1.478, -13.48], [-2.014, -6.709, -13.912], [2.133, -9.971, -13.607], [-3.478, -4.341, -13.359], [-6.282, -4.575, -13.385], [-0.65, -4.278, -13.234], [-4.131, -0.344, -11.274], [-4.438, -7.796, -12.828], [-4.176, -10.262, -12.294], [-2.066, 0.507, -12.32], [-4.953, -3.056, -11.232], [0.072, -0.472, -11.291], [-2.093, -3.123, -11.159], [-2.273, -6.113, -10.493], [0.916, -5.136, -10.674], [0.016, -9.622, -10.002], [-4.171, -9.609, -9.982], [-4.131, -7.251, -9.114], [-0.002, -7.183, -9.195], [-6.351, -3.688, -8.938], [-2.156, -3.698, -8.917], [-2.077, -10.763, -8.92], [-6.267, -10.767, -8.938], [-6.273, -1.285, -8.011], [-4.274, -4.876, -8.008], [-6.261, -8.272, -8.001], [-2.074, -8.319, -7.977], [-0.106, -4.832, -7.947], [-2.098, -1.292, -8.0], [-6.256, -8.427, -5.5], [0.0, -4.816, -5.5], [-2.085, -8.427, -5.5], [-4.17, -4.816, -5.5], [-6.256, -1.204, -5.5], [-2.085, -1.204, -5.5], [-4.17, -7.223, -4.666], [-6.256, -3.612, -4.666], [0.0, -7.223, -4.666], [-2.085, -3.612, -4.666], [-2.085, -10.835, -4.666], [0.0, 0.0, -4.666], [-4.17, -7.223, -2.112], [-6.256, -3.612, -2.112], [0.0, -7.223, -2.112], [-2.085, -3.612, -2.112], [-2.085, -10.835, -2.112], [0.0, 0.0, -2.112], [-6.256, -8.427, -1.277], [0.0, -4.816, -1.277], [-2.085, -8.427, -1.277], [-4.17, -4.816, -1.277], [-6.256, -1.204, -1.277], [-2.085, -1.204, -1.277], [-6.256, -8.427, 1.277], [0.0, -4.816, 1.277], [-2.085, -8.427, 1.277], [-4.17, -4.816, 1.277], [-6.256, -1.204, 1.277], [-2.085, -1.204, 1.277], [-4.17, -7.223, 2.112], [-6.256, -3.612, 2.112], [0.0, -7.223, 2.112], [-2.085, -3.612, 2.112], [-2.085, -10.835, 2.112], [0.0, 0.0, 2.112], [-4.17, -7.223, 4.666], [-6.256, -3.612, 4.666], [0.0, -7.223, 4.666], [-2.085, -3.612, 4.666], [-2.085, -10.835, 4.666], [0.0, 0.0, 4.666], [-6.256, -8.427, 5.5], [0.0, -4.816, 5.5], [-2.085, -8.427, 5.5], [-4.17, -4.816, 5.5], [-6.256, -1.204, 5.5], [-2.085, -1.204, 5.5], [-4.333, -7.102, 8.73], [-6.575, -3.871, 7.753], [1.993, -10.683, 8.732], [-0.107, -6.669, 7.858], [-1.046, -3.755, 8.161], [-2.19, -8.37, 8.078], [-4.208, -4.663, 8.111], [-2.085, -1.329, 8.178], [-6.299, -1.2, 8.156], [-6.444, -8.283, 8.086], [-4.18, 0.035, 8.792], [-0.874, -5.545, 10.053], [-3.164, -4.766, 10.351], [-1.871, -7.741, 10.503], [-2.156, -1.156, 10.792], [-4.253, -9.493, 11.328], [-6.994, -1.947, 10.382], [-1.961, -10.381, 11.423], [-7.015, -5.838, 11.126], [2.125, -10.966, 11.4], [-4.282, -6.987, 11.473], [-2.594, -3.139, 12.15], [-1.128, -5.05, 12.266], [0.206, -9.562, 12.414], [-6.46, -3.603, 12.049], [-4.611, -1.981, 11.957], [-0.275, -2.446, 12.568], [-4.37, -4.731, 12.874], [-5.833, -7.522, 13.445], [-0.049, -7.033, 13.207], [-2.026, -10.744, 13.909], [-7.178, -5.086, 14.014], [0.601, 0.165, 13.767], [-2.313, -2.233, 14.385], [-2.755, -7.609, 13.323], [-6.345, -2.616, 14.239], [0.393, -10.65, 14.69], [-0.433, -8.391, 15.144], [-1.329, -5.65, 15.212], [-0.274, -3.445, 15.095], [-4.084, -3.609, 16.134], [-0.339, -1.354, 16.215], [-5.674, -0.988, 16.459], [-4.402, -6.405, 16.111], [-1.321, -3.798, 17.697], [-6.902, -3.978, 16.607], [-3.604, -9.043, 16.063], [-1.876, -7.155, 17.853], [1.311, -6.806, 17.262], [-0.801, -10.817, 16.819], [1.883, -9.494, 16.283], [-2.629, -4.867, 20.23], [1.503, -2.532, 19.12], [-4.04, -1.999, 18.652], [-0.811, -7.279, 21.366], [0.621, -5.408, 19.803], [-4.908, -4.858, 18.548], [-2.507, -9.962, 19.545], [0.24, -9.011, 19.064], [-4.818, -7.926, 19.137], [-1.327, -1.064, 19.408], [3.146, -10.517, 18.534]]}, "structure_relaxed_in_r2scan": {"lattice_angstrom": [[-8.341, 0.0, 0.0], [2.085, -10.835, 0.0], [1.405, -5.271, 37.831]], "species": ["S", "S", "S", "Li", "Li", "Cd", "Li", "Li", "Li", "Li", "Li", "Li", "S", "S", "Li", "S", "Li", "Li", "Li", "Cd", "Li", "Cd", "Cd", "Cd", "Li", "Li", "S", "S", "Cd", "Li", "Li", "Li", "Li", "Li", "Li", "S", "S", "S", "S", "S", "S", "Cd", "Cd", "Cd", "Cd", "Cd", "Cd", "S", "S", "S", "S", "S", "S", "Cd", "Cd", "Cd", "Cd", "Cd", "Cd", "S", "S", "S", "S", "S", "S", "Cd", "Cd", "Cd", "Cd", "Cd", "Cd", "S", "S", "S", "S", "S", "S", "Cd", "Cd", "Cd", "Cd", "Cd", "Cd", "S", "S", "S", "S", "S", "S", "Cd", "Cd", "Cd", "Cd", "Cd", "Cd", "Cd", "Cd", "Cd", "Cd", "Cd", "S", "S", "S", "S", "S", "Cd", "S", "Li", "Li", "Li", "Li", "Li", "S", "Li", "S", "S", "S", "Li", "Li", "S", "Li", "Li", "Li", "Li", "S", "Li", "Li", "Li", "Li", "Li", "Li", "S", "Li", "Li", "S", "Li", "Li", "Li", "Li", "Li", "Li", "Li", "Li", "Li", "Li", "Li", "Li", "Li", "Li", "Li", "Li", "Li", "Li", "Li", "Li", "Li", "Li"], "cartesian_positions_angstrom": [[-6.209, -4.457, -17.103], [-4.21, -8.992, -17.473], [-0.093, -8.832, -17.528], [-6.366, -0.01, -15.999], [-2.298, -7.862, -16.41], [-2.083, -4.799, -16.149], [-2.278, 0.844, -15.31], [-6.265, -9.028, -16.261], [0.378, -3.114, -15.812], [-4.809, -6.148, -15.705], [0.602, -6.087, -15.658], [-4.673, -3.18, -15.768], [-0.311, -0.639, -15.64], [-4.193, -0.746, -15.357], [-2.191, -9.69, -13.536], [-6.292, -7.646, -14.442], [0.354, -7.805, -12.757], [-1.917, -1.487, -13.718], [-5.743, -1.452, -13.489], [-1.909, -6.738, -13.932], [2.126, -9.963, -13.652], [-3.467, -4.384, -13.417], [-6.269, -5.022, -13.146], [-0.582, -4.172, -13.114], [-4.16, -0.391, -11.307], [-4.424, -7.844, -12.988], [-4.193, -10.241, -12.322], [-2.069, 0.558, -12.373], [-4.987, -3.212, -11.344], [0.092, -0.574, -11.364], [-2.094, -2.992, -11.139], [-2.634, -5.957, -10.85], [0.966, -5.283, -10.627], [0.044, -9.594, -10.087], [-4.163, -9.567, -10.053], [-4.086, -7.246, -9.12], [0.046, -7.206, -9.164], [-6.329, -3.668, -8.958], [-2.16, -3.682, -8.911], [-2.07, -10.742, -8.942], [-6.262, -10.763, -8.979], [-6.263, -1.26, -8.049], [-4.271, -4.865, -8.034], [-6.229, -8.276, -8.028], [-2.03, -8.29, -8.005], [-0.096, -4.831, -7.981], [-2.093, -1.269, -8.029], [-6.256, -8.427, -5.5], [0.0, -4.816, -5.5], [-2.085, -8.427, -5.5], [-4.17, -4.816, -5.5], [-6.256, -1.204, -5.5], [-2.085, -1.204, -5.5], [-4.17, -7.223, -4.666], [-6.256, -3.612, -4.666], [0.0, -7.223, -4.666], [-2.085, -3.612, -4.666], [-2.085, -10.835, -4.666], [0.0, 0.0, -4.666], [-4.17, -7.223, -2.112], [-6.256, -3.612, -2.112], [0.0, -7.223, -2.112], [-2.085, -3.612, -2.112], [-2.085, -10.835, -2.112], [0.0, 0.0, -2.112], [-6.256, -8.427, -1.277], [0.0, -4.816, -1.277], [-2.085, -8.427, -1.277], [-4.17, -4.816, -1.277], [-6.256, -1.204, -1.277], [-2.085, -1.204, -1.277], [-6.256, -8.427, 1.277], [0.0, -4.816, 1.277], [-2.085, -8.427, 1.277], [-4.17, -4.816, 1.277], [-6.256, -1.204, 1.277], [-2.085, -1.204, 1.277], [-4.17, -7.223, 2.112], [-6.256, -3.612, 2.112], [0.0, -7.223, 2.112], [-2.085, -3.612, 2.112], [-2.085, -10.835, 2.112], [0.0, 0.0, 2.112], [-4.17, -7.223, 4.666], [-6.256, -3.612, 4.666], [0.0, -7.223, 4.666], [-2.085, -3.612, 4.666], [-2.085, -10.835, 4.666], [0.0, 0.0, 4.666], [-6.256, -8.427, 5.5], [0.0, -4.816, 5.5], [-2.085, -8.427, 5.5], [-4.17, -4.816, 5.5], [-6.256, -1.204, 5.5], [-2.085, -1.204, 5.5], [-4.426, -7.07, 8.758], [-6.286, -3.629, 8.345], [2.044, -10.539, 8.723], [-0.331, -6.449, 7.742], [-0.605, -3.666, 8.441], [-2.253, -8.269, 8.038], [-4.043, -4.657, 8.072], [-1.977, -1.278, 8.156], [-6.172, -0.866, 8.091], [-6.57, -8.152, 8.042], [-4.005, 0.174, 8.772], [-0.818, -5.689, 10.192], [-3.009, -4.767, 10.277], [-1.885, -7.801, 10.446], [-2.086, -1.1, 10.749], [-4.212, -9.48, 11.449], [-7.054, -1.863, 10.26], [-1.889, -10.302, 11.409], [-6.952, -5.817, 11.113], [2.15, -10.916, 11.395], [-4.284, -6.973, 11.471], [-2.55, -3.098, 12.009], [-1.095, -5.0, 12.375], [0.25, -9.513, 12.442], [-6.357, -3.518, 11.936], [-4.56, -1.901, 11.875], [-0.196, -2.458, 12.444], [-4.33, -4.642, 12.766], [-5.775, -7.464, 13.52], [0.07, -6.988, 13.314], [-2.05, -10.678, 13.917], [-7.066, -4.994, 13.862], [0.552, 0.15, 13.807], [-2.265, -2.199, 14.207], [-2.667, -7.492, 13.32], [-6.31, -2.55, 14.127], [0.36, -10.653, 14.686], [-0.463, -8.395, 15.183], [-1.163, -5.594, 15.262], [-0.203, -3.397, 14.82], [-4.018, -3.491, 16.085], [-0.449, -1.458, 16.185], [-5.748, -0.985, 16.447], [-4.242, -6.323, 16.063], [-1.297, -3.893, 17.922], [-6.992, -3.956, 16.483], [-3.616, -9.016, 16.059], [-1.814, -7.165, 17.847], [1.336, -6.777, 17.224], [-0.843, -10.815, 16.791], [1.804, -9.546, 16.293], [-2.736, -4.853, 20.289], [1.377, -2.693, 19.051], [-4.136, -1.963, 18.707], [-0.904, -7.209, 21.428], [0.548, -5.393, 19.816], [-4.94, -4.792, 18.456], [-2.58, -9.876, 19.586], [0.213, -9.056, 19.128], [-4.809, -7.926, 19.088], [-1.39, -1.167, 19.335], [3.111, -10.535, 18.565]]}}], "notes_on_the_results": {"notes": ["in cells 1 and 2 the two interfaces together are rich in the semiconductor's anions, as the search could choose among a face's endings and add atoms; a real contact with fewer to draw on could have another barrier", "in cell 1 none of the contact's atoms is clear of the semiconductor's, so the Fermi level is the reacted layer's, which needn't be a metal", "at electron barriers under 0.18 eV the Fermi level is inside r²SCAN's own conduction band, whose electrons may hold the barrier up", "in all of its cells the two crystals have mixed, so the interface isn't abrupt: the barrier there is that of the mixed layer found, and not of the contact's own crystal and face, and the interface energy includes the heat of that reaction, as far as this thin cell and short search let it go", "the search could add or remove atoms at the chemical potentials given, as if from a reservoir, and the interface energy includes what that gained; had the two crystals been their only source, with pure elements left over, the same cells would give −3.64 J/m², or less if those elements reacted in turn", "in cells 1 and 2 the thin contact has sheared, changed its structure or lost its order, as most atoms in its middle have left its crystal's sites, and the interface energy includes what that gained", "the calculated gap is 0.2 to 0.4 eV narrower than the measured one"]}, "run_times": ["structure search with the learned potential PET-MAD, 5 runs (123 to 157 atoms): 438 to 920 s each on 16 vCPUs (AMD EPYC, Intel Xeon).", "r²SCAN relaxation in our DFT code, 2 runs (126 to 157 atoms): 412 to 467 s each on 16 vCPUs (AMD EPYC).", "r²SCAN single point in our DFT code (126 atoms): 410 s on 16 vCPUs (AMD EPYC).", "r²SCAN single point in our DFT code (157 atoms): 291 s on 16 vCPUs (AMD EPYC)."]}